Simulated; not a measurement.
{"formula": "La3S4", "space_group": "I-43d", "property": "relaxed structure and ground state", "method": {"name": "HSEsol", "program": "dft", "in_general": "The crystal is relaxed with density functional theory in a plane-wave PAW code, using HSEsol, a hybrid of PBEsol with a quarter of exact exchange at short range, with spin. DFT starts from a learned potential's guess (PET-MAD or PET-OMat) where that lies near the starting structure, and from the starting structure too where the guess goes far. A few collinear magnetic orders are tried wherever a moment survives, and the relaxation keeps the starting symmetry unless such an order lowers it. All this is at 0 K, for perfectly ordered crystals, without zero-point energy, spin–orbit coupling, a Hubbard U or long-range dispersion forces. Here r²SCAN relaxes each crystal first and searches its magnetic orders. HSEsol then relaxes it again on a coarser k-mesh, and its energy is corrected to the usual mesh by the change that r²SCAN shows between the two. In HSE06, where we tested it, that leaves an error of about 2 meV per atom in an insulator, and up to 20 in a metal. Where both functionals give a crystal no moments and a gap of over 0.15 eV, and r²SCAN shows that the coarser mesh displaces its structure, that is corrected in the same way.", "caveats": ["HSEsol keeps HSE06's screening length, which HSE06's authors chose partly by its agreement with 13 solids' measured band gaps."]}, "notes": ["HSEsol began from r²SCAN's result, and ran on a coarser k-mesh. Its energy is corrected to the usual mesh by the change that r²SCAN shows between the two, which in a metal leaves it uncertain by 5 to 20 meV per atom."], "structure": {"cell": {"a": 8.629}, "sites": [["La", "12a", 0.375, 0, 0.25], ["S", "16c", 0.0754, 0.0754, 0.0754]], "relaxed_in": "HSEsol", "starting_structure": "a measured one from the Crystallography Open Database", "before_relaxation": {"space_group": "I-43d", "cell": {"a": 8.73}, "sites": [["La", "12a", 0.375, 0, 0.25], ["S", "16c", 0.075, 0.075, 0.075]]}}, "values": {"volume_Å3_per_atom": 22.95, "density_g_per_cm3": 5.63, "formation_energy_eV_per_atom": -2.429, "band_gap_eV": 0.0, "magnetic_order": "none"}, "measured": ["Measured at an unlisted temperature: a = 8.730 Å (Bulletin de la Societe Chimique de France, page 30, 1969; COD 1539565). The relaxed volume is 3.4% smaller. In the measured cell, the relaxed fractional coordinates put every atom within 0.01 Å of its measured place."], "notes_on_the_results": {"notes": ["Relaxed La₃S₄: space group I-43d, 14 atoms in the primitive cell, 22.95 Å³ per atom, 5.63 g/cm³", "Neighbours: La has 8 S (4 at 2.91 and 4 at 3.06 Å). S has 6 La (3 at 2.91 and 3 at 3.06 Å).", "Formation energy: −2.429 eV per atom, from double hcp La (space group P6_3/mmc) and orthorhombic S₈ (space group Fddd).", "Magnetism: no moments. No lower state with moments came from a search in r²SCAN. HSEsol wasn't started with opposed spins, with which it often opens a gap in a salt whose d levels are partly filled. So such a state may lie lower.", "r²SCAN had relaxed the crystal to 23.99 Å³ per atom.", "Band gap (HSEsol): none, so it is a metal."]}, "run_times": {"this_calculation": ["r²SCAN single point, 11 runs (14 atoms): from 6 s (5×5×5 k-mesh, light settings) to 22 s (5×5×5 k-mesh, spin-polarised, light settings) on 4 vCPUs (AMD EPYC), summing to 2.2 min.", "r²SCAN single point, 3 runs (spin-polarised, light settings): from 9 s (14 atoms, 5×5×5 k-mesh) to 26 s (28 atoms, 64 k-points) on 16 vCPUs (AMD EPYC), summing to 56 s.", "r²SCAN relaxation (14 atoms, 5×5×5 k-mesh, 4 steps): 15 s on 16 vCPUs (Intel Xeon).", "r²SCAN+U single point, 12 runs (14 atoms): from 12 s (5×5×5 k-mesh, light settings) to 43 s (256 k-points, spin-polarised) on 4 vCPUs, summing to 4.9 min.", "r²SCAN+U single point, 10 runs (spin-polarised): from 13 s (14 atoms, 32 k-points, light settings) to 1.8 min (28 atoms, 64 k-points, light settings) on 16 vCPUs (AMD EPYC), summing to 6.4 min.", "HSEsol relaxation (14 atoms, 32 k-points, 5 steps): 1.9 min on 16 vCPUs (AMD EPYC).", "Together these used 3.0 vCPU-hours."]}}